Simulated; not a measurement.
{"formula": "ZnTiSb2O6", "space_group": "Pm", "property": "orbital make-up of the electronic states", "method": {"name": "r²SCAN, with Löwdin's projections of the states", "program": "our DFT code", "known_error": "In our tests on 61 crystals, our DFT code and VASP agreed within 0.05 eV on a centre and 1 point on a share nine times in ten, but another choice of orbitals often changes a share by 10 to 60% of itself, and typically moves a centre by 0.1 eV, or by 0.3 for an early metal's d and 0.7 for a metal's p."}, "notes": ["Our DFT code projects the states on free atoms' orbitals, made orthogonal by Löwdin's method, and our own script averages over energy, so counts and shares are approximate.", "A shell's centre is the mean energy of the middle 80% of its filled states, over all its element's atoms, and its marks are the means around their 10% and 90% points. Its count includes its share of the bonds, so a formally empty shell has one too.", "What a shell has below the lowest energy that is counted, as in the 2s bands of N, O and F, is left out, so its count can be short.", "In our tests against measurement (in arXiv:1505.05245 and arXiv:2007.11150), r²SCAN put the d states of Zn and Cd 1.6 to 3.2 eV too high.", "Energies are from the valence-band top, and states are counted down to −12 eV, or −17 for Zn 3d and Sb 5s. A shell may have gaps between its marks, so its centre is a mean and needn't be a level. Weight in a distant band can pull a mark far out, and the centre too.", "The shares of the highest filled and the lowest empty state are means over any states that are degenerate with them. Those within 0.3 eV can differ, since a flatter band nearby can outweigh that state.", "The rest of the states lies in shells that aren't named, such as most elements' outer s, or in no orbital, as between the atoms. Most metals' empty p shells aren't projected on, so their neighbours' counts and shares take in part of that weight.", "These states are calculated without spin–orbit coupling, which would split Sb 5p.", "The remaining notes are on the crystal's structure and ground state.", "The gap in r²SCAN is typically 20 to 30% too narrow, by our tests."], "structure": {"cell": {"a": 4.679, "b": 5.447, "c": 5.498, "beta": 94.56}, "sites": [["Zn", "1a", 0, 0, 0], ["Ti", "1b", 0.0207, 0.5, 0.4679], ["Sb", "1a", 0.4331, 0, 0.6009], ["Sb", "1b", 0.4233, 0.5, 0.0648], ["O", "1a", 0.5918, 0, 0.9419], ["O", "1b", 0.6389, 0.5, 0.4183], ["O", "2c", 0.1377, 0.2478, 0.6974], ["O", "2c", 0.147, 0.2734, 0.2149]], "relaxed_in": "r²SCAN", "starting_structure": "a calculated one from the Alexandria database"}, "values": {"filled_shells": {"Zn 3d": {"electrons_per_atom": 9.9, "centre_eV": -4.66, "lower_mark_eV": -5.5, "upper_mark_eV": -2.4}, "Ti 3d": {"electrons_per_atom": 2.0, "centre_eV": -3.56, "lower_mark_eV": -5.8, "upper_mark_eV": -1.4}, "Sb 5s": {"electrons_per_atom": 1.6, "centre_eV": -5.83, "lower_mark_eV": -8.3, "upper_mark_eV": -0.3}, "Sb 5p": {"electrons_per_atom": 1.5, "centre_eV": -3.43, "lower_mark_eV": -5.5, "upper_mark_eV": -0.5}, "O 2p": {"electrons_per_atom": 5.0, "centre_eV": -2.98, "lower_mark_eV": -5.9, "upper_mark_eV": -0.9}}, "shares_within_0.3_eV_of_the_valence_band_top_percent": {"O 2p": 62, "Sb 5s": 19, "Sb 5p": 14, "Zn 3d": 2, "Ti 3d": 1, "the rest": 2}, "shares_within_0.3_eV_of_the_conduction_band_bottom_percent": {"Ti 3d": 76, "Sb 5p": 12, "O 2p": 8, "the rest": 3}, "shares_of_the_highest_filled_state_percent": {"O 2p": 59, "Sb 5s": 22, "Sb 5p": 15, "Ti 3d": 1, "Zn 3d": 1, "the rest": 2}, "shares_of_the_lowest_empty_state_percent": {"Ti 3d": 78, "Sb 5p": 12, "O 2p": 9, "the rest": 1}}, "ground_state": {"method": "r²SCAN", "program": "our DFT code", "energy_above_hull_meV_per_atom": 81, "magnetic_order": "none"}, "run_times": {"this_property": ["Our DFT code, r²SCAN single point with density of states (10 atoms, 150 k-points, 1,200-point k-mesh for the density of states): 28 s on 16 vCPUs (AMD EPYC)."]}}